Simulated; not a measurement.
{"formula": "HfZn2", "space_group": "Fd-3m", "property": "a calculation that gave no result", "of": "relaxed structure and ground state", "method": {"name": "SCAN", "program": "VASP 6.6.1", "in_general": "The crystal is relaxed with density functional theory in VASP, a plane-wave PAW code, using SCAN, a meta-GGA functional, with spin. DFT starts from a learned potential's guess (PET-MAD or PET-OMat) where that lies near the starting structure, and from the starting structure too where the guess goes far. A few collinear magnetic orders are tried wherever a moment survives, and the relaxation keeps the starting symmetry unless such an order lowers it. All this is at 0 K, for perfectly ordered crystals, without zero-point energy, spin–orbit coupling, a Hubbard U or long-range dispersion forces. VASP gives the energies, forces and stresses, and our own optimiser moves the atoms and the cell, with the stress corrected for the finite cutoff."}, "notes": ["Its times may leave out other runs that it had begun."], "structure": {"relaxed_in": null, "starting_structure": "a measured one from the Crystallography Open Database", "before_relaxation": {"space_group": "Fd-3m", "origin_choice": 2, "cell": {"a": 7.32}, "sites": [["Hf", "8a", 0.125, 0.125, 0.125], ["Zn", "16d", 0.5, 0.5, 0.5]]}}, "notes_on_the_results": {"notes": ["The electrons settled in another state when the bands were calculated."]}, "run_times": {"this_calculation": ["VASP, SCAN single point, 8 runs (6 atoms): from 92 s (7×7×7 k-mesh, light settings) to 7.8 min (8×8×8 k-mesh, spin-polarised) on 4 vCPUs, summing to 32 min.", "VASP, SCAN single point, 4 runs (12 atoms, spin-polarised): from 5.5 min (256 k-points, light settings) to 18 min (216 k-points, light settings) on 16 vCPUs, summing to 43 min.", "The learned potential PET-OMat, finite-difference Hessian to precondition DFT's relaxation, 2 runs: 7 s (6 atoms) and 7 s (12 atoms) on 4 vCPUs (AMD EPYC).", "VASP, SCAN relaxation, 2 runs (spin-polarised): 7.4 min (6 atoms, 6×6×6 k-mesh, 2 steps) and 17 min (12 atoms, 108 k-points, 4 steps) on 16 vCPUs.", "VASP, SCAN single point with band energies, 2 runs (6 atoms, 8×8×8 k-mesh, bands at 68 k-points, spin-polarised): 5.6 to 6.3 min each on 16 vCPUs (Intel Xeon).", "Together these used 23 vCPU-hours."]}}